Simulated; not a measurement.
{"formula": "AgNpH2Cl8", "space_group": "P-1", "property": "effective masses", "method": {"name": "r²SCAN+rVV10 without spin–orbit coupling or phonons, as the bare bands' conductivity masses, averaged over each edge's carriers at 300 K", "program": "The DFT code and BoltzTraP2 26.3.1", "known_error": "We have no test on magnets or on bands as narrow as its electrons', whose masses depend strongly on the functional, and whose real carriers often hop as small polarons."}, "notes": ["A carrier's mass is the harmonic mean over directions.", "The distance to the next band is the least at one k-point, among the states within 0.1 eV of the edge.", "The moments are held in their order, which a real crystal may have lost at 300 K. Another order, even of nearly the same energy, can halve or double a heavy mass.", "Values are capped at 50 mₑ. A heavier mass is only rough, and the interpolation's noise can make it far too light.", "In reality an actinide's 5f bands are much changed by spin–orbit coupling and by correlation, which are left out, so the figures for any edge that is made of them are only a rough guide.", "The remaining notes are on the crystal's structure and ground state.", "A partly filled 5f shell has several states in r²SCAN, and a calculation can end in one that is up to 0.1 eV per atom above the lowest, with another gap and another ranking of the magnetic orders.", "The ground state's moments on neptunium are the spins alone, without the orbital moments that spin–orbit coupling brings. The real moments on neptunium, and their order, may be quite different, or they may vanish.", "r²SCAN puts the filled 5f levels of neptunium too high and the empty ones too low, so the real gap may be much wider than r²SCAN's, as it was by 1.5 to 2 eV in our tests of three dioxides.", "r²SCAN+rVV10 can choose the wrong magnetic order, or give one to a crystal that really has none."], "caution": "Some of these results are doubtful; see the notes after them.", "structure": {"cell": {"a": 6.125, "b": 6.447, "c": 7.331, "alpha": 89.79, "beta": 89.95, "gamma": 87.69}, "sites": [["Ag", "1a", 0, 0, 0], ["Np", "1b", 0, 0, 0.5], ["H", "2i", 0.2677, 0.3579, 0.1752], ["Cl", "2i", 0.2492, 0.8279, 0.2624], ["Cl", "2i", 0.2496, 0.8304, 0.7383], ["Cl", "2i", 0.2376, 0.3089, 0.4947], ["Cl", "2i", 0.265, 0.343, -0.0013]], "relaxed_in": "r²SCAN+rVV10", "starting_structure": "a calculated one from the Alexandria database"}, "values": {"electron_mass_mₑ": 3.9, "electron_masses_by_direction_mₑ": {"along c": 1.4, "along [110]": 13, "at 3° from [1−10]": "over 50"}, "electron_density_of_states_mass_mₑ": 5.3, "effective_density_of_conduction_states_at_300_K_per_cm3": 3.1e+20, "distance_to_the_next_conduction_band_of_its_spin_eV": 0.18, "hole_mass_mₑ": 1.3, "hole_masses_by_direction_mₑ": {"along c": 0.43, "across that direction": "over 50"}, "hole_density_of_states_mass_mₑ": 6.0, "effective_density_of_valence_states_at_300_K_per_cm3": 3.7e+20, "distance_to_the_next_valence_band_of_its_spin_eV": 0.07}, "ground_state": {"method": "r²SCAN+rVV10", "program": "dft", "energy_above_hull_meV_per_atom": 17, "magnetic_order": "antiferromagnetic", "kind_of_order_is_decided_in_this_method": false}, "notes_on_the_results": {"notes": ["Electrons: 1.44 mₑ along c, 13.2 along [110] and 550 at 3° from [1−10], with a harmonic mean of 3.88. Their density-of-states mass, with all bands and valleys, is 5.32 mₑ. At the edge's own wavevector, the next band of its spin lies 0.30 eV higher. Among the states within 0.1 eV of the edge, that vertical distance falls to about 0.18 eV.", "Holes: 0.43 mₑ along c and over 790 across that direction, with a harmonic mean of 1.30. Their density-of-states mass, with all bands and valleys, is 6.01 mₑ. At the edge's own wavevector, the next band of its spin lies 0.09 eV lower. Among the states within 0.1 eV of the edge, that vertical distance falls to about 0.07 eV.", "The gap of these bands, 0.52 eV, is well under HSE06's, 1.54, so their edges may be other states than the real ones, or have other shapes.", "The magnetic cell is twice as large as the crystal's primitive cell. That folds the bands, so the next band can be the same one, brought from another wavevector.", "The remaining notes are on the crystal's structure and ground state.", "The magnetic order is undecided, since the lowest states are too close to rank with confidence.", "The gap depends on the order: in r²SCAN+rVV10 and on the same k-points, another state, with a net moment of 2.0 μB per formula unit, has a gap that is 0.07 eV narrower."]}, "run_times": {"this_property": ["r²SCAN+rVV10 single point with band energies, 6 runs (24 atoms, 72 k-points, spin-polarised): from 5.4 min (bands at 1 k-point) to 9.7 min (bands at 320 k-points) on 16 vCPUs, summing to 44 min.", "BoltzTraP2, band interpolation and Boltzmann transport (24 atoms, 16 bands, 577 irreducible k-points): 11 s on 4 vCPUs (AMD EPYC).", "Together these used 12 vCPU-hours."]}}